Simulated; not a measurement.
{"formula": "Ge3SiO8", "space_group": "P3_221", "property": "point defect", "of": {"defect": "F on O's site", "site": ["O", "6c", 0.1943, 0.5485, 0.9233]}, "method": {"name": "r²SCAN supercell at one k-point, searched from several starting structures in PBEsol, corrected for its size, and set against HSE06's band edges, with the energies of the states that are stable or nearly so from a larger supercell of 144 atoms", "program": "VASP 6.6.1, with our DFT code for the band edges and the permittivity, and pydefect 0.10.1 for the correction", "known_error": "Twenty donors' levels were 0.15 eV from measured ones on average, but the seven deeper than 0.1 eV were 0.4 off and the worst 1.4; formation energies were 0.5 eV off for Schottky and Frenkel pairs, nearly all in halides, and a like calculation of neutral oxygen vacancies was 0.8 eV off; those tests had no larger supercell."}, "notes": ["Only the nearest neighbours are listed, so longer bonds may be left out. An element's sites are numbered in the order in which the structure lists them. HSE06 often makes so wide a gap too narrow, by a few tenths of an eV or, in the widest, by over 2 eV, so levels may lie further from one edge or both than is given, and one just inside the true gap may be missed. The edges' error also passes into the formation energies of charged states, and of those with a shallow or localised carrier.", "The remaining notes are on the crystal's structure and ground state.", "The gap in r²SCAN is typically 20 to 30% too narrow, by our tests."], "caution": "Some of these results are doubtful; see the notes after them.", "values": {"host_band_gap_eV": 5.85, "stable_charges": [1, -1], "transition_levels": [{"charges": "+1/-1", "above_valence_band_eV": 3.98, "below_conduction_band_eV": 1.87}], "formation_energy_with_fermi_level_at_valence_band_top_eV": {"+1": -2.45, "0": 1.93, "-1": 5.51}, "formation_energy_with_fermi_level_in_mid_gap_eV": 0.47, "growth_for_these_energies": {"favours_the_defect": "most", "chemical_potentials_from_elements_at_0_K_eV": {"F": -3.36, "O": -2.73}, "in_equilibrium_with": ["the phases into which the crystal would decompose, in its place", "elemental Ge", "solid GeO₂ from the Materials Project", "solid SiO₂ from the Materials Project", "solid SiOF₂ from our own calculations"]}, "capture_of_a_carrier": {"charge_before": -1, "captures": "hole", "zero_phonon_line_eV": 3.58, "relaxation_energy_eV": 1.93, "mean_phonon_energy_meV": 37, "huang_rhys_factor": null, "classical_barrier_to_nonradiative_capture_eV": 0.36, "emission_peak_if_radiative_eV": 1.66, "emission_width_at_300_K_eV": 0.8}}, "structure": {"cell": {"a": 9.944, "c": 5.6}, "sites": [["Ge", "3a", 0.2703, 0, "2/3"], ["Ge", "6c", 0.2274, 0.73, 0.0142], ["Si", "3a", 0.7774, 0, "2/3"], ["O", "6c", 0.0523, 0.7101, 0.109], ["O", "6c", 0.0579, 0.1987, 0.0944], ["O", "6c", 0.1476, 0.4494, 0.4339], ["O", "6c", 0.1943, 0.5485, 0.9233]], "relaxed_in": "r²SCAN", "starting_structure": "an ordered model of a disordered alloy, made by putting other elements into a structure from the Materials Project or the Crystallography Open Database and relaxing it with the learned potential PET-OMat"}, "ground_state": {"method": "r²SCAN", "program": "our DFT code", "energy_above_hull_meV_per_atom": 51, "magnetic_order": "none"}, "notes_on_the_results": {"notes": ["Charges from +1 to −1 were calculated, in a supercell of 72 atoms whose images lie 9.9 Å apart. There, at one mean-value k-point, away from Γ, VASP relaxed 36 defect structures with PBEsol, and then, with r²SCAN, the best at each charge that the defect held. A relaxation stops, often at its first step in the second functional, once it is predicted to gain under 4 meV more in the first or 8 meV in the second, and that gain is counted. One that runs out of steps may have up to 50 meV left. The size correction (after Kumagai and Oba) uses a static permittivity of 5.5 to 5.7 by axis. Each of three sites of O had its own search through the charges. The numbers here are for the site O4, on which the defect costs least in r²SCAN, to within 0.05 eV, at a charge of −1. Of the four sites that O has, only three were calculated.", "Aligned by the mean electrostatic potential, HSE06's valence-band top lies 0.86 eV below r²SCAN's, and its conduction-band bottom 0.37 eV above r²SCAN's, whose gap is 4.63 eV with the supercell's settings. Unless it is said below, a deep level stays put while those edges move, so its depth changes by that edge's shift.", "With r²SCAN, VASP also relaxed the states that are stable or nearly so in a larger supercell, of 144 atoms whose images lie 11.4 Å apart, and corrected them likewise. That changed their energies by 0.00 eV at +1, +0.01 eV at 0 and +0.07 eV at −1. The results include those changes, while the structures, the relaxation that follows a capture and any other state's energy are the first cell's. Counting from the valence-band top, the first cell alone gave (+1/−1) at 3.94 eV.", "The level (+1/−1) takes more than one electron at once (negative U), and there the charge 0 lies 0.40 eV higher.", "At a charge of +1, it has 2 Ge at 1.88 to 1.93 Å, where O had 2 Ge at 1.74 Å. At a charge of −1, it has 1 Ge at 1.89 Å, where O had 2 Ge at 1.74 Å (of which 1 Ge is now 2.76 Å away), and lies 1.4 Å off the site.", "These energies put the crystal 51 meV per atom above its competing phases of other formulas, so it is taken as level with them, which narrows the chemical potentials' range or fixes them.", "At a charge of −1 the defect can capture a hole from the valence-band top, which frees 3.58 eV. The atoms then move, by 12.1 amu^½ Å in mass-weighted distance, and give 1.93 eV to phonons, so the emission peaks at 1.66 eV. Of that relaxation, 0.31 eV is the correction for the cell's size, mostly for the ions' polarisation beyond it. The motion and its forces are only those within the cell. By the forces that set off that motion, the phonons' mean energy is 37 meV, and so the Huang–Rhys factor is 52. That makes the band 0.63 eV wide at half its height in the cold, and 0.80 eV at 300 K. The two states' parabolas cross 0.36 eV up, which is the classical barrier to capture without light. Any error in HSE06's gap passes into these energies. This capture is at the level (0/−1), 3.58 eV above the valence-band top and 2.27 eV below the conduction-band bottom. That isn't among the levels above, since the state at a charge of 0 misses being stable by 0.40 eV where it comes nearest. In that state, with one unpaired electron and 46% of the atoms' spin on one Ge, it has 1 Ge at 1.76 Å, where O had 2 Ge at 1.74 Å (of which 1 Ge is now 2.43 Å away), and lies 0.5 Å off the site. Stiff modes rule the phonons' mean energy, and far softer ones the atoms' motion, so that Huang–Rhys factor can't be trusted. The hole is taken from its band's edge, though by this method it first traps itself in this crystal, by 0.81 eV, which would lower the zero-phonon line by as much. In our tests in GaN, this method's emission peaks were 0.15 to 0.9 eV too low.", "The levels on the other sites are only for information, and are from r²SCAN's energies in the first supercell, counted from HSE06's valence-band top. On O2 it costs 0.06 eV more in mid-gap, and has (+1/0) at 4.16 eV; (0/−1) at 4.60 eV. On O1 it costs 0.09 eV more in mid-gap, and has (+1/−1) at 4.34 eV.", "F₂ and O₂ are taken as no richer than at 1000 K and 1 bar, and all else is at 0 K. With the Fermi level less than 2.45 eV above the valence-band top, or less than 0.34 eV below the conduction-band bottom, its energy is below zero, so it would form until it had pushed the Fermi level back. No growth is in equilibrium with so unstable a crystal. Its own atoms' chemical potentials are on average 0.05 eV higher than those that are used, and one element's may be many times that, which would shift the formation energies, but not the levels."]}, "run_times": {"this_property": ["Our DFT code, r²SCAN single point (36 atoms, 36 k-points): 34 s on 4 vCPUs (Intel Xeon 6975P-C).", "Our DFT code, HSE06 single point with band energies (36 atoms, 16 k-points, bands at 2 k-points): 92 s on 16 vCPUs (AMD EPYC).", "Our DFT code, r²SCAN single point with band energies (36 atoms, 36 k-points, bands at 4 k-points): 26 s on 4 vCPUs (AMD EPYC).", "Our DFT code, r²SCAN DFPT Γ-point phonons, permittivity and Born charges with their ground state (36 atoms, 36 k-points, further k-points of its own for the field's response): 3.3 min on 16 vCPUs (AMD EPYC).", "pydefect, finite-size charge corrections, 36 runs: 2 to 3 s each on 4 vCPUs (AMD EPYC), summing to 92 s.", "Its runs, timed or not, include those on the perfect crystal, and any on an element, but not those behind its hull of competing phases."]}}